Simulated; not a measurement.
{"formula": "C28H16Cu2FeN12", "space_group": "P-1", "property": "point defect", "of": {"defect": "N vacancy", "site_is_one_of": [["N", "2i", 0.1166, 0.0879, 0.8591], ["N", "2i", 0.1721, 0.1294, 0.0511], ["N", "2i", 0.1988, 0.7872, 0.0223], ["N", "2i", 0.2175, 0.5731, 0.4399], ["N", "2i", 0.2918, 0.9892, 0.4547], ["N", "2i", 0.3662, 0.6381, 0.8052]]}, "method": {"name": "r²SCAN+rVV10 supercell at one k-point, searched from several starting structures in PBEsol, corrected for its size, and set against HSE06's band edges", "program": "VASP 6.6.1, with our DFT code for the band edges and the permittivity, and pydefect 0.10.1 for the correction", "known_error": "Seven anion vacancies' levels were 0.6 eV from measured ones on average; formation energies were 0.5 eV off for Schottky and Frenkel pairs, nearly all in halides, and a like calculation of neutral oxygen vacancies was 0.8 eV off."}, "notes": ["Only the nearest neighbours are listed, so longer bonds may be left out.", "The remaining notes are on the crystal's structure and ground state.", "The gap in r²SCAN+rVV10 is typically 20 to 30% too narrow, by our tests."], "caution": "Some of these results are doubtful; see the notes after them.", "structure": {"cell": {"a": 6.69, "b": 7.605, "c": 13.37, "alpha": 75.41, "beta": 84.65, "gamma": 80.38}, "sites": [["Fe", "1a", 0, 0, 0], ["Cu", "2i", 0.4348, 0.398, 0.082], ["C", "2i", 0.0087, 0.8386, 0.2177], ["C", "2i", 0.0361, 0.6034, 0.7638], ["C", "2i", 0.0604, 0.2433, 0.6825], ["C", "2i", 0.0617, 0.7098, 0.6646], ["C", "2i", 0.0892, 0.6588, 0.3881], ["C", "2i", 0.1902, 0.5702, 0.8314], ["C", "2i", 0.2449, 0.7796, 0.6368], ["C", "2i", 0.2688, 0.242, 0.6592], ["C", "2i", 0.2742, 0.8943, 0.5364], ["C", "2i", 0.275, 0.2205, 0.0748], ["C", "2i", 0.3149, 0.651, 0.0364], ["C", "2i", 0.3172, 0.0879, 0.8375], ["C", "2i", 0.3939, 0.7401, 0.7091], ["C", "2i", 0.3969, 0.1599, 0.7389], ["N", "2i", 0.1166, 0.0879, 0.8591], ["N", "2i", 0.1721, 0.1294, 0.0511], ["N", "2i", 0.1988, 0.7872, 0.0223], ["N", "2i", 0.2175, 0.5731, 0.4399], ["N", "2i", 0.2918, 0.9892, 0.4547], ["N", "2i", 0.3662, 0.6381, 0.8052], ["H", "2i", 0.0557, 0.259, 0.3902], ["H", "2i", 0.1034, 0.4526, 0.2094], ["H", "2i", 0.1686, 0.8395, 0.1974], ["H", "2i", 0.1736, 0.4882, 0.9099], ["H", "2i", 0.3256, 0.3065, 0.5825], ["H", "2i", 0.4137, 0.0283, 0.9017], ["H", "2i", 0.4405, 0.8478, 0.2754], ["H", "2i", 0.4641, 0.2055, 0.3108]], "relaxed_in": "r²SCAN+rVV10", "starting_structure": "a measured one from the Crystallography Open Database"}, "values": {"stable_charges": null, "transition_levels": null, "formation_energy_with_fermi_level_at_valence_band_top_eV": null, "formation_energy_with_fermi_level_in_mid_gap_eV": null}, "ground_state": {"method": "r²SCAN+rVV10", "program": "our DFT code", "energy_above_hull_meV_per_atom": 283, "magnetic_order": "none"}, "notes_on_the_results": {"notes": ["Charges from +3 to −1 were calculated, in a supercell of 118 atoms whose images lie 9.3 Å apart. There, at one mean-value k-point, away from Γ, VASP relaxed twelve defect structures with PBEsol, and then, with r²SCAN+rVV10, the best at each charge that the defect held. A relaxation stops, often at its first step in the second functional, once it is predicted to gain under 4 meV more in the first or 8 meV in the second, and that gain is counted. One that runs out of steps may have up to 50 meV left. The size correction (after Kumagai and Oba) uses a static permittivity of 3.6 to 4.7 by axis. Of the six sites that N has, only three were calculated.", "The band edges are HSE06's, by our DFT code, 2.7 eV apart. Aligned by the mean electrostatic potential, HSE06's valence-band top lies 0.83 eV below r²SCAN+rVV10's, and its conduction-band bottom 0.39 eV above r²SCAN+rVV10's, whose gap is 1.50 eV with the supercell's settings. Unless it is said below, a deep level stays put while those edges move, so its depth changes by that edge's shift.", "The defect's levels aren't settled, since at a charge of +2 a run didn't finish or didn't settle, and at a charge of +3 the whole cell rearranged. Started from the same rearrangement, the perfect supercell gains nothing that matters in PBEsol, so the rearrangement is the defect's own, and reaches too far for this cell.", "The study goes on without counting those runs of the defect, so none of the numbers below is settled. That leaves no calculated state at a charge of +2, though one there may be stable. It may lie far lower, so any formation energy below may be far too high, and any charge beyond those that were calculated is a guess. As the Fermi level rises through the gap, the defect's charge goes from +1 to 0, then −1. (+1/0) lies 1.32 eV above the valence-band top and 1.40 eV below the conduction-band bottom. (0/−1) lies 2.64 eV above the valence-band top and 0.08 eV below the conduction-band bottom.", "At a charge of +1, one Cu atom nearby moves 1.0 Å towards the site, and then has 2 C at 1.85 to 1.96 Å and 1 N at 2.08 Å. At a charge of 0, with one unpaired electron and 56% of the atoms' spin on one Fe and one C, its nearest C (at first 1.17 Å away) moves about 0.5 Å inwards. At a charge of −1, its nearest C (at first 1.17 Å away) moves about 0.55 Å inwards.", "Formation energy, not settled: 3.93 eV with the Fermi level in mid-gap (2.61 eV at the valence-band top and 3.85 eV at the conduction-band bottom), with a chemical potential, counted from the element at 0 K, of −0.13 eV for N, in equilibrium with elemental C, solid NH₃ from the Materials Project and solid C₃H₆N₆. By these energies the crystal can't form from H₂ and N₂ at 1000 K and 1 bar (−0.71 eV for H and −1.03 eV for N), so, of the growths that its competing phases allow, the one that needs the least of those gases is taken, whether or not it is the best. These energies put the crystal 283 meV per atom above its competing phases of other formulas, so it is taken as level with them, which narrows the chemical potentials' range or fixes them.", "At a charge of +1 the defect can capture an electron from the conduction-band bottom, which frees 1.40 eV. Its luminescence isn't settled, since its levels aren't, so these numbers are only for information. The atoms then move, by 9.2 amu^½ Å in mass-weighted distance, and give 0.30 eV to phonons, so the emission peaks at 1.10 eV. Of that relaxation, 0.07 eV is the correction for the cell's size, mostly for the ions' polarisation beyond it. The motion and its forces are only those within the cell. By the forces that set off that motion, the phonons' mean energy is 78 meV, and so the Huang–Rhys factor is 3.9. That makes the band 0.36 eV wide at half its height in the cold, and 0.38 eV at 300 K. The two states' parabolas cross 1.0 eV up, which is the classical barrier to capture without light. Any error in HSE06's gap passes into these energies.", "At a charge of +3 and +2 at least one starting structure didn't settle, or rearranged the whole cell, and is left out. It didn't settle on every site, so a lower one may have been missed. This method has missed carriers that trap themselves on low-spin Co in its oxides, so it may miss one on Fe here, and a level near a band edge may in truth be deeper. (0/−1) lies inside r²SCAN+rVV10's own conduction band, and is in the gap only if it really stays put while that edge moves to HSE06's.", "The remaining notes are on the crystal's structure and ground state.", "Its volume ends 6% smaller than in the measured structure from which it began. The calculation leaves out thermal and zero-point expansion."]}, "run_times": {"this_property": ["Our DFT code, r²SCAN single point, 2 runs (59 atoms): 10 s (18 k-points) and 24 s (80 k-points) on 16 vCPUs (AMD EPYC).", "Our DFT code, r²SCAN single point with band energies, 4 runs (59 atoms): from 16 s (18 k-points, bands at 15 k-points) to 33 s (18 k-points, bands at 88 k-points) on 16 vCPUs (AMD EPYC), summing to 95 s.", "Our DFT code, HSE06 single point with band energies (59 atoms, 18 k-points, bands at 6 k-points): 7.2 min on 32 vCPUs (AMD EPYC).", "Our DFT code, r²SCAN DFPT Γ-point phonons, permittivity and Born charges with their ground state (59 atoms, 40 k-points, further k-points of its own for the field's response): 7.5 min on 16 vCPUs (Intel Xeon).", "pydefect, finite-size charge corrections, 10 runs: 2 to 3 s each on 4 vCPUs, summing to 27 s.", "Its runs, timed or not, include those on the perfect crystal, and any on an element, but not those behind its hull of competing phases."]}}